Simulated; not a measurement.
{"title": "The residual resistivity of Rh (fcc) with Ag on sites of Rh, 2.9 for each 100 of all its sites", "composition, at.%": {"Rh": 97.1, "Ag": 2.9}, "the perfect crystal": "Rh (fcc), Fm-3m (225)", "series": ["The residual resistivity of Rh (fcc) with Ag on sites of Rh", "The residual resistivity of Rh (fcc) with defects, about 3 for each 100 of all the crystal's sites", "The residual resistivity of metals with Ag on sites of the host, about 3 for each 100 of all the crystal's sites"], "method": "The Kubo–Greenwood formula, summed by our own script on the levels and velocities of plane-wave PAW DFT in VASP 6.6.1, in r²SCAN, PBEsol and LDA, all on structures that PBEsol relaxed at 400 eV on 2×2×2 k-points. Each method has one self-consistent run on each cell, on 8 other inequivalent k-points, at 400 eV, with a Gaussian smearing of 0.1 eV and the PBE PAW datasets Rh and Ag. The runs have no spin, and no moments were tried. A periodic cell conducts perfectly by itself, so each one's conductivity, as a mean over directions, was summed with an added scattering rate η of 0.1 to 0.5 eV (a Lorentzian's half width), and fitted to 1/(ρ + aη) + cη. The result is the cells' mean ρ, and the extrapolation is our own. The atoms are at rest, so it leaves out phonons, as well as grain boundaries, surfaces, spin–orbit coupling and localisation beyond the cell.", "structures found by": "Three supercells of different shapes each had 208 Rh sites. In each, 6 random Rh atoms were replaced by Ag. Each cell was shaken and relaxed on the learned potential PET-MAD, and PBEsol then relaxed its atoms and its cell. The disorder is frozen in, and wasn't annealed. We didn't calculate whether the crystal would hold so much, or would hold it in this form, so a real film may instead have other defects, clusters or a second phase.", "our tests": "We compared about 680 of our results with about 3 defects for each 100 sites, in PBEsol, with the dilute limit by another method and program, which they needn't match exactly. In hosts with ample carriers, about 530 defects with no spin gave a median of 0.99 times that limit, with four fifths between 0.78 and 1.22 times, and all between 0.3 and 2.5. Another 70 weak scatterers, whose limit is under 5 µΩ·cm, gave 0.8 to 2.3 times, and 34 that were run with spin 0.2 to 1.9. In semimetals and other hosts with few carriers, 46 gave 0.1 to 3.3 times. That leaves out the cases that we call unresolved and ten whose guests lay in another place, and no larger amount was compared. The functionals share these errors, so their spread is no bound on them.", "lab check": "This method narrowly passed its lab check on crystals. r²SCAN (or PBEsol, for three with moments) was off by a factor of 1.32 on average, where our limit for passing is 1.35, against the measured residual resistivities of 21 crystals with 2 to 26% of vacancies or solutes. It gave 0.6 to 1.3 times the measured value, but 3.5 times for one nitride whose perfect crystal is unstable. It put in the right order all ten pairs that differ only in amount, and whose measured values differ by over 20%. None had interstitials or exchanged atoms, and none was of NiAl, TiN, Ru, Mo, Rh or Ir.", "results": {"r²SCAN": {"the residual resistivity, in µΩ·cm": 6.7, "the same from each cell alone, µΩ·cm": [6.3, 6.6, 7.3], "the same from η of 0.2 to 0.6 eV, µΩ·cm": 7.3, "the same for the perfect crystal, which should give zero, µΩ·cm": 0.3, "states at the Fermi level, per eV and atom": 1.2, "the perfect crystal's states there": 1.1}, "PBEsol": {"the residual resistivity, in µΩ·cm": 6.6, "the same from each cell alone, µΩ·cm": [6.2, 6.6, 7.1], "the same from η of 0.2 to 0.6 eV, µΩ·cm": 7.3, "the same for the perfect crystal, which should give zero, µΩ·cm": 0.3, "states at the Fermi level, per eV and atom": 1.2, "the perfect crystal's states there": 1.2}, "LDA": {"the residual resistivity, in µΩ·cm": 6.6, "the same from each cell alone, µΩ·cm": [6.1, 6.6, 7.0], "the same from η of 0.2 to 0.6 eV, µΩ·cm": 7.3, "the same for the perfect crystal, which should give zero, µΩ·cm": 0.3, "states at the Fermi level, per eV and atom": 1.2, "the perfect crystal's states there": 1.2}}, "the methods' range, as % of their mean": 2, "the resistivity over the number of defects for each 100 of all the sites, µΩ·cm": {"r²SCAN": 2.3, "PBEsol": 2.3, "LDA": 2.3}, "each element's rough share of the states at the Fermi level within the atoms' spheres, in r²SCAN, %": {"Rh": 99, "Ag": 1}, "the relaxed cells, in PBEsol": {"density, g/cm³": 12.6, "the perfect crystal's density, g/cm³": 12.7, "swelling over the perfect crystal with as many sites, % by volume (unsure by 0.5 points or more)": 0.6, "the largest principal strain of any cell against the perfect crystal, at equal volumes, % (unsure by up to 2 points)": 0.1, "rms move of the atoms from their sites, Å": 0.03, "shortest and typical distance from an atom of the first element to the nearest of the second, Å": {"Ag–Ag": [2.68, 4.18], "Ag–Rh": [2.67, 2.7], "Rh–Rh": [2.59, 2.65]}}, "the first cell": {"vectors, Å": [[3.788, -9.448, 9.452], [3.784, -7.571, -11.354], [13.236, 5.665, 0.005]], "atoms, Å": [["Rh", 17.05, -3.77, -9.44], ["Rh", 17.05, -5.69, -7.53], ["Rh", 17.03, -7.58, -5.67], ["Rh", 15.14, -11.35, -3.79], ["Rh", 17.02, -9.46, -3.78], ["Rh", 18.92, -7.58, -3.78], ["Rh", 15.14, -13.2, -1.87], ["Rh", 17.02, -11.35, -1.89], ["Rh", 18.91, -9.46, -1.89], ["Rh", 11.37, -5.68, -9.47], ["Rh", 13.21, -3.76, -9.45], ["Rh", 15.13, -1.91, -9.46], ["Rh", 9.49, -9.47, -7.54], ["Rh", 11.36, -7.57, -7.55], ["Rh", 13.21, -5.68, -7.53], ["Rh", 15.13, -3.77, -7.54], ["Rh", 9.46, -11.35, -5.68], ["Rh", 11.35, -9.46, -5.67], ["Rh", 13.24, -7.57, -5.67], ["Rh", 15.13, -5.69, -5.68], ["Rh", 17.02, -3.8, -5.66], ["Rh", 9.46, -13.23, -3.79], ["Rh", 11.35, -11.34, -3.79], ["Rh", 13.24, -9.46, -3.79], ["Rh", 15.13, -7.57, -3.78], ["Rh", 17.02, -5.68, -3.78], ["Rh", 9.43, -15.09, -1.9], ["Rh", 11.35, -13.25, -1.9], ["Rh", 13.24, -11.34, -1.9], ["Rh", 15.13, -9.45, -1.9], ["Rh", 17.02, -7.57, -1.89], ["Rh", 15.13, -11.33, 0.0], ["Rh", 17.03, -9.45, 0.0], ["Rh", 18.92, -7.57, 0.0], ["Rh", 5.62, -7.54, -9.43], ["Rh", 7.56, -5.66, -9.42], ["Rh", 9.46, -3.78, -9.45], ["Rh", 5.65, -9.46, -7.53], ["Rh", 7.57, -7.54, -7.54], ["Rh", 9.47, -5.67, -7.56], ["Rh", 11.35, -3.79, -7.56], ["Rh", 13.23, -1.9, -7.56], ["Rh", 15.12, -0.01, -7.56], ["Rh", 5.68, -11.35, -5.67], ["Rh", 7.57, -9.46, -5.69], ["Rh", 9.46, -7.57, -5.67], ["Rh", 11.35, -5.68, -5.67], ["Rh", 13.23, -3.79, -5.67], ["Rh", 15.13, -1.93, -5.7], ["Rh", 7.56, -11.34, -3.79], ["Rh", 9.46, -9.46, -3.79], ["Rh", 11.35, -7.57, -3.78], ["Rh", 13.24, -5.68, -3.78], ["Rh", 15.13, -3.78, -3.79], ["Rh", 7.57, -13.23, -1.9], ["Rh", 9.46, -11.35, -1.9], ["Rh", 11.35, -9.46, -1.89], ["Rh", 13.24, -7.57, -1.89], ["Rh", 15.13, -5.68, -1.89], ["Rh", 17.02, -3.8, -1.89], ["Rh", 7.56, -15.11, -0.01], ["Rh", 9.46, -13.23, -0.01], ["Rh", 11.35, -11.34, -0.01], ["Rh", 13.25, -9.46, 0.0], ["Rh", 15.13, -7.56, -0.01], ["Rh", 17.02, -5.68, -0.01], ["Rh", 13.24, -11.34, 1.89], ["Rh", 15.13, -9.46, 1.87], ["Rh", 17.02, -7.56, 1.88], ["Rh", 3.78, -7.56, -7.56], ["Rh", 5.68, -5.67, -7.57], ["Rh", 7.57, -3.78, -7.56], ["Rh", 5.68, -7.57, -5.68], ["Rh", 7.57, -5.68, -5.67], ["Rh", 9.46, -3.79, -5.67], ["Rh", 11.35, -1.9, -5.68], ["Rh", 13.2, -0.01, -5.71], ["Rh", 5.68, -9.46, -3.78], ["Rh", 7.57, -7.57, -3.79], ["Rh", 9.47, -5.68, -3.79], ["Rh", 11.34, -3.79, -3.78], ["Rh", 13.21, -1.93, -3.78], ["Rh", 5.68, -11.35, -1.9], ["Rh", 7.57, -9.46, -1.9], ["Rh", 9.45, -7.57, -1.9], ["Rh", 11.35, -5.69, -1.89], ["Rh", 13.23, -3.79, -1.89], ["Rh", 15.13, -1.93, -1.86], ["Rh", 7.57, -11.34, -0.01], ["Rh", 9.46, -9.46, -0.01], ["Rh", 11.35, -7.57, -0.01], ["Rh", 13.24, -5.68, 0.0], ["Rh", 15.13, -3.8, 0.0], ["Rh", 7.57, -13.23, 1.88], ["Rh", 9.46, -11.34, 1.88], ["Rh", 11.35, -9.45, 1.88], ["Rh", 13.24, -7.56, 1.88], ["Rh", 15.13, -5.67, 1.88], ["Rh", 17.02, -3.78, 1.89], ["Rh", 13.24, -9.46, 3.78], ["Rh", 15.13, -7.56, 3.77], ["Rh", 17.02, -5.67, 3.77], ["Rh", 3.81, -5.67, -5.71], ["Rh", 5.68, -3.78, -5.68], ["Rh", 7.57, -1.9, -5.69], ["Rh", 3.82, -7.59, -3.78], ["Rh", 5.67, -5.68, -3.79], ["Rh", 7.57, -3.8, -3.79], ["Rh", 9.46, -1.9, -3.79], ["Rh", 11.36, -0.01, -3.79], ["Rh", 13.2, 1.91, -3.79], ["Rh", 5.68, -7.57, -1.89], ["Rh", 7.57, -5.69, -1.9], ["Rh", 9.46, -3.8, -1.9], ["Rh", 11.35, -1.91, -1.89], ["Rh", 13.2, -0.02, -1.87], ["Rh", 5.68, -9.46, 0.0], ["Rh", 7.57, -7.57, -0.01], ["Rh", 9.46, -5.68, 0.0], ["Rh", 11.35, -3.79, 0.0], ["Rh", 13.23, -1.91, 0.0], ["Rh", 15.12, -0.02, -0.01], ["Rh", 5.68, -11.34, 1.88], ["Rh", 7.57, -9.46, 1.88], ["Rh", 9.46, -7.56, 1.88], ["Rh", 11.35, -5.68, 1.88], ["Rh", 13.24, -3.79, 1.89], ["Rh", 15.13, -1.91, 1.89], ["Rh", 7.57, -11.34, 3.78], ["Rh", 9.46, -9.45, 3.77], ["Rh", 11.36, -7.56, 3.78], ["Rh", 13.24, -5.67, 3.77], ["Rh", 15.13, -3.78, 3.78], ["Rh", 13.28, -7.56, 5.63], ["Rh", 15.13, -5.66, 5.67], ["Rh", 17.02, -3.78, 5.66], ["Rh", 5.68, -13.2, 3.74], ["Rh", 3.8, -3.79, -3.81], ["Rh", 5.7, -1.9, -3.82], ["Rh", 7.57, -0.04, -3.82], ["Rh", 3.82, -5.67, -1.87], ["Rh", 5.71, -3.82, -1.9], ["Rh", 7.57, -1.88, -1.9], ["Rh", 9.48, -0.04, -1.9], ["Rh", 11.32, 1.89, -1.88], ["Rh", 13.24, 3.77, -1.9], ["Rh", 3.79, -7.57, -0.01], ["Rh", 5.69, -5.69, 0.0], ["Rh", 7.58, -3.8, -0.01], ["Rh", 9.46, -1.91, 0.0], ["Rh", 11.34, -0.04, -0.02], ["Rh", 13.24, 1.87, -0.03], ["Rh", 5.68, -7.57, 1.89], ["Rh", 7.57, -5.69, 1.89], ["Rh", 9.46, -3.79, 1.89], ["Rh", 11.35, -1.89, 1.9], ["Rh", 13.26, -0.05, 1.9], ["Rh", 5.67, -9.45, 3.77], ["Rh", 7.57, -7.56, 3.77], ["Rh", 9.46, -5.67, 3.77], ["Rh", 11.35, -3.78, 3.78], ["Rh", 13.24, -1.9, 3.79], ["Rh", 15.13, -0.01, 3.79], ["Rh", 5.65, -11.35, 5.63], ["Rh", 7.57, -9.42, 5.64], ["Rh", 9.44, -7.55, 5.63], ["Rh", 11.35, -5.64, 5.64], ["Rh", 13.25, -3.78, 5.67], ["Rh", 15.13, -1.89, 5.68], ["Rh", 13.27, -5.63, 7.56], ["Rh", 15.13, -3.77, 7.57], ["Rh", 1.87, -3.79, -1.88], ["Rh", 5.71, 0.0, -1.93], ["Rh", 3.79, -3.84, 0.0], ["Rh", 5.77, -1.93, 0.0], ["Rh", 7.56, -0.02, 0.02], ["Rh", 9.46, 1.89, 0.01], ["Rh", 11.35, 3.81, -0.02], ["Rh", 3.78, -5.67, 1.89], ["Rh", 5.71, -3.81, 1.9], ["Rh", 7.56, -1.9, 1.9], ["Rh", 9.44, -0.04, 1.89], ["Rh", 3.78, -7.56, 3.77], ["Rh", 5.67, -5.67, 3.78], ["Rh", 7.57, -3.79, 3.79], ["Rh", 9.45, -1.9, 3.78], ["Rh", 11.34, -0.04, 3.82], ["Rh", 5.67, -7.55, 5.67], ["Rh", 7.57, -5.66, 5.66], ["Rh", 9.46, -3.78, 5.67], ["Rh", 11.35, -1.9, 5.69], ["Rh", 5.62, -9.41, 7.53], ["Rh", 7.58, -7.54, 7.53], ["Rh", 9.43, -5.63, 7.56], ["Rh", 1.79, -1.92, 0.0], ["Rh", 5.68, 1.92, 0.03], ["Rh", 1.85, -3.82, 1.89], ["Rh", 5.74, 0.03, 1.93], ["Rh", 3.78, -3.82, 3.81], ["Rh", 3.79, -5.67, 5.68], ["Rh", 3.78, -7.55, 7.56], ["Rh", 7.58, -17.0, -1.9], ["Ag", 15.12, -0.02, -3.79], ["Ag", 11.36, -7.54, 7.54], ["Ag", 3.78, -1.9, -1.89], ["Ag", 11.35, 1.89, 1.91], ["Ag", 3.78, 0.0, 0.0], ["Ag", 3.78, -1.9, 1.89]]}, "run_times": ["relaxations with the learned potential PET-MAD, and not DFT, 4 runs (208 atoms): 17 to 39 s each on 4 vCPUs (AMD EPYC, Intel Xeon).", "PBEsol relaxation, in VASP, 4 runs (208 atoms): 1,520 to 2,975 s each on 32 vCPUs (AMD EPYC, Intel Xeon).", "r²SCAN single point with optical matrix elements, in VASP, 6 runs (208 atoms): 2,583 to 5,024 s each on 32 vCPUs (AMD EPYC, Intel Xeon).", "PBEsol single point with optical matrix elements, in VASP, 6 runs (208 atoms): 1,540 to 3,724 s each on 32 vCPUs (AMD EPYC, Intel Xeon).", "LDA single point with optical matrix elements, in VASP, 6 runs (208 atoms): 1,987 to 4,672 s each on 32 vCPUs (AMD EPYC, Intel Xeon)."]}